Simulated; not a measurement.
{"formula": "Li2O", "space_group": "Fm-3m", "property": "the elastic constants, and the bulk, shear and Young's moduli", "method": {"name": "small strains, starting from the crystal as relaxed in r²SCAN+rVV10", "program": "our DFT code", "run_in": "r²SCAN+rVV10", "as_run": ["Our DFT code strained the relaxed crystal, in r²SCAN+rVV10."], "in_general": "The cell is strained slightly along each independent direction, its atoms are relaxed, and the elastic constants are read from the stresses, in the ground state's own method and magnetic order. The moduli are Hill's means for a dense polycrystal at 0 K. They say how a perfect crystal gives at first, and nothing of when it yields or breaks. Our DFT code, VASP or ABINIT gives the forces and stresses, and our own scripts fit the constants to them. Outside our DFT code they also relax the atoms, and they correct VASP's stress for its cutoff."}, "notes": ["Our DFT code strained the relaxed crystal, in r²SCAN+rVV10."], "structure": {"cell": {"a": 4.562}, "sites": [["Li", "8c", 0.25, 0.25, 0.25], ["O", "4a", 0, 0, 0]], "relaxed_in": "r²SCAN+rVV10", "starting_structure": "a measured one from the Crystallography Open Database"}, "values": {"bulk_modulus_in_GPa": 89, "shear_modulus_in_GPa": 77, "Young's_modulus_in_GPa": 179}, "notes_on_the_results": {"notes": ["Elastic constants in GPa (atoms relaxed under strains of about 1%): C₁₁ = 221, C₁₂ = 22.6, C₄₄ = 65.1.", "A polycrystal, by Hill's mean: bulk modulus 88.6 GPa, shear modulus 77.1 GPa, Young's modulus 179 GPa, Poisson's ratio 0.16."]}, "run_times": {"this_calculation": ["Our DFT code, r²SCAN+rVV10 relaxation in a fixed cell for the elastic constants, 2 runs (3 atoms, 9×9×9 k-mesh, 3 steps): 10 s each on 4 vCPUs (Intel Xeon)."]}}